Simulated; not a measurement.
{"formula": "Y2Ir2Si", "space_group": "C2/c", "property": "band gap", "method": {"name": "HSE06, without phonons or spin–orbit coupling", "program": "dft", "known_error": "In our tests HSE06 closed several narrow gaps, of up to 0.3 eV, and an optical one of 0.75 eV. A zero can also be false where the real crystal has a lower symmetry."}, "structure": {"cell": {"a": 9.753, "b": 5.489, "c": 7.534, "beta": 102.06}, "sites": [["Y", "8f", 0.1496, 0.1364, 0.1494], ["Ir", "8f", 0.1286, 0.3647, 0.5049], ["Si", "4e", 0, 0.6097, 0.25]], "relaxed_in": "r²SCAN", "starting_structure": "a calculated one from the Alexandria database"}, "values": {"band_gap_eV": 0.0, "band_gap_with_spin_orbit_eV": null}, "ground_state": {"method": "r²SCAN", "program": "dft", "energy_above_hull_meV_per_atom": 23, "band_gap_eV": 0.0, "band_gap_with_spin_orbit_eV": 0.0, "magnetic_order": "none"}, "notes_on_the_results": {"notes": ["HSE06 with spin–orbit coupling wasn't run, since so plain a metal would have no gap with it either."]}, "run_times": {"this_property": ["HSE06 single point with band energies (10 atoms, 75 k-points, bands at 14 k-points): 30 s on 16 vCPUs (AMD EPYC)."]}}